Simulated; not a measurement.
{"formula": "RbScSnBr6", "space_group": "P312", "property": "band gap under pressure", "method": {"name": "r²SCAN+rVV10, from cells of slightly less and more volume with the shape and atoms relaxed, at 0 K", "program": "dft", "known_error": "In our tests of r²SCAN on nine mostly stiff crystals without moments, the gap's dE/d ln V was on average 1.0 eV from the measured one and its dE/dP 7 meV per GPa, though a soft crystal's error per GPa can be many times that."}, "notes": ["The slopes leave out spin–orbit coupling, which can change them.", "The remaining notes are on the crystal's structure and ground state.", "The gap of a halide in r²SCAN+rVV10 is typically 25 to 35% too narrow, by our tests."], "structure": {"cell": {"a": 7.357, "c": 7.018}, "sites": [["Rb", "1a", 0, 0, 0], ["Sc", "1d", "1/3", "2/3", 0.5], ["Sn", "1f", "2/3", "1/3", 0.5], ["Br", "6l", 0.0307, 0.387, 0.2768]], "relaxed_in": "r²SCAN+rVV10", "starting_structure": "a calculated one from the Alexandria database"}, "values": {"gap_slope_with_pressure_meV_per_GPa": -157, "gap_slope_with_log_volume_eV": 1.8, "least_direct_gap_slope_with_log_volume_eV": 1.61, "hydrostatic_bulk_modulus_GPa": 11.5}, "ground_state": {"method": "r²SCAN+rVV10", "program": "dft", "energy_above_hull_meV_per_atom": 43, "band_gap_eV": 2.77, "band_gap_with_spin_orbit_eV": 2.69, "magnetic_order": "none"}, "notes_on_the_results": {"notes": ["With 2% less and more volume (steps of 0.02 in ln V), and the shape and atoms relaxed, the pressure changes by +0.25 and −0.21 GPa, which is a bulk modulus of 11.5 GPa. Each 1% of volume changes a by 0.00% and c by 1.01%.", "The r²SCAN+rVV10 gap changes by −37 meV when squeezed and by +35 meV when stretched, so dE/d ln V is 1.80 eV and dE/dP is −156.7 meV per GPa.", "The least direct gap changes by −33 meV when squeezed and by +31 meV when stretched, so its dE/d ln V is 1.61 eV and its dE/dP is −139.8 meV per GPa."]}, "run_times": {"this_property": ["r²SCAN+rVV10 relaxation in a fixed cell, 5 runs (9 atoms, 150 k-points): from 6 s (1 step) to 35 s (4 steps) on 16 vCPUs (Intel Xeon), summing to 80 s.", "r²SCAN+rVV10 single point with band energies, 3 runs (9 atoms, 36 k-points): from 15 s (bands at 18 k-points) to 17 s (bands at 28 k-points) on 4 vCPUs (Intel Xeon), summing to 48 s.", "Together these used 25 vCPU-minutes."]}}